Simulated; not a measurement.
{"formula": "TaPt9Zn2", "space_group": "P4/mmm", "property": "Bader charges", "method": {"name": "r²SCAN, with Bader's analysis of the density", "program": "our DFT code", "known_error": "In our tests on over 100 crystals, our DFT code's and VASP's mean charges of an element differed by 0.01 e in the median, and by about 0.3 e at most, in perchlorates, where our DFT code's match a calculation with all the electrons."}, "notes": ["Sites are numbered by element in the order of the structure's list, and are given only where an element's atoms differ by 0.05 e or more.", "A Bader charge is not an oxidation state: in a salt it's usually smaller, and in an alloy it also counts how the atoms share the space.", "Our own script averages the atoms' charges, and gives any maximum of the density on a bond between two like atoms of a non-metal or metalloid to those atoms.", "Electrons between the atoms, as in an electride, count as an atom's unless the density has a maximum there.", "The values leave out spin–orbit coupling."], "values": {"mean_charges_e": {"Ta": 1.88, "Pt": -0.38, "Zn": 0.78}, "charges_of_unlike_sites_e": {"Pt1": -0.55, "Pt2": -0.29, "Pt3": -0.29, "Pt4": -0.43}, "mean_basin_volumes_Å3": {"Ta": 11.4, "Pt": 16.6, "Zn": 10.0}}, "structure": {"cell": {"a": 3.929, "c": 11.694}, "sites": [["Ta", "1a", 0, 0, 0], ["Pt", "1c", 0.5, 0.5, 0], ["Pt", "2e", 0, 0.5, 0.5], ["Pt", "2h", 0.5, 0.5, 0.3339], ["Pt", "4i", 0, 0.5, 0.1662], ["Zn", "2g", 0, 0, 0.3402]], "relaxed_in": "r²SCAN", "starting_structure": "a calculated one from the Alexandria database"}, "ground_state": {"method": "r²SCAN", "program": "our DFT code", "energy_above_hull_meV_per_atom": 1, "magnetic_order": "none"}, "run_times": {"this_property": ["Our DFT code, r²SCAN single point with Bader charges (12 atoms, 486 k-points): 39 s on 4 vCPUs (AMD EPYC)."]}}